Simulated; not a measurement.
{"formula": "CaS", "space_group": "Fm-3m", "property": "point defect", "of": {"defect": "Na on Ca's site"}, "method": {"name": "HSE06 supercell at one k-point, with the atoms held where r²SCAN left them after a search in PBEsol, and corrected for its size", "program": "VASP 6.6.1, with our DFT code for the band gap and the permittivities, and pydefect 0.10.1 for the correction", "known_error": "Only two deep acceptors' levels were checked, which were 0.06 and 0.13 eV deeper than measured; it binds localised holes less deeply than our study in r²SCAN, by up to 2 eV in the widest gaps."}, "notes": ["Charges from +1 to −1 were calculated, in a supercell of 54 atoms whose images lie 12.1 Å apart. There, at one mean-value k-point, away from Γ, VASP relaxed ten defect structures with PBEsol, and then, with r²SCAN, the best at each charge that the defect held. A relaxation stops, often at its first step in the second functional, once it is predicted to gain under 4 meV more in the first or 8 meV in the second, and that gain is counted. One that runs out of steps may have up to 50 meV left. The size correction (after Kumagai and Oba) uses a static permittivity of 10.8.", "This Na has no valence electron left to give once the defect's charge is −1, so at +1 the further holes are on the host's atoms. Only the nearest neighbours are listed, so longer bonds may be left out.", "The remaining notes are on the crystal's structure and ground state.", "The gap in r²SCAN is typically 20 to 30% too narrow, by our tests."], "caution": "Some of these results are doubtful; see the notes after them.", "structure": {"cell": {"a": 5.696}, "sites": [["Ca", "4a", 0, 0, 0], ["S", "4b", 0.5, 0.5, 0.5]], "relaxed_in": "r²SCAN", "starting_structure": "a measured one from the Crystallography Open Database"}, "values": {"host_band_gap_eV": 3.42, "stable_charges": null, "transition_levels": [{"charges": "+1/0", "above_valence_band_eV": null, "below_conduction_band_eV": null}, {"charges": "0/-1", "above_valence_band_eV": null, "below_conduction_band_eV": null}]}, "ground_state": {"method": "r²SCAN", "program": "our DFT code", "energy_above_hull_meV_per_atom": 0, "magnetic_order": "none"}, "notes_on_the_results": {"notes": ["VASP then ran HSE06 on three of the defect's structures and on the perfect cell, with the atoms held. Those are the states that were stable in r²SCAN or might become so, and the hybrid hasn't tested any other charge. The valence-band top is the perfect cell's highest level, moved by r²SCAN's step from its k-point to the true top, and the gap of 3.4 eV is HSE06's by our DFT code.", "As the Fermi level rises through the gap, the defect's charge seems to go from +1 to 0, then −1. (+1/0) isn't settled: at a charge of 0, the study in r²SCAN, with self-interaction taken out, traps its hole, and the hybrid binds it less than that study does, and by under 0.6 eV if at all, on a structure from that study. The charge of +1 may not be stable at all, since the state at a charge of 0 may lie lower. (0/−1) isn't settled: at a charge of 0, the study in r²SCAN, with self-interaction taken out, traps its hole, and the hybrid binds it less than that study does, and by under 0.6 eV if at all, on a structure from that study. Whatever that state's energy, the charges +1 and −1 cross 0.09 eV above the valence-band top and 3.32 eV below the conduction-band bottom, so the acceptor level is at least that deep.", "Counting from the valence-band top, the study from r²SCAN's energies, in the same gap, has (0/−1) at 0.38 eV. That study's energy at a charge of 0 isn't plain r²SCAN's, whose self-interaction tends to spread a carrier. The trapped hole's energy is taken from its orbital, as calculated in the same structure without that carrier.", "At a charge of −1, it has 6 S at 2.91 Å, where Ca had 6 S at 2.85 Å. At a charge of +1, it has 6 S at 2.63 to 2.97 Å, where Ca had 6 S at 2.85 Å, and lies 0.5 Å off the site, and 2 S atoms have moved 0.9 to 1.0 Å towards the defect's site, and two S have formed a bond of 2.15 Å.", "With self-interaction taken out, the study in r²SCAN traps a hole 0.38 eV from the valence-band top, at a charge of 0. Methods can differ by half an eV or more on such a carrier, even on one structure.", "These further numbers aren't settled. A state at a charge of 0 isn't counted, since a carrier is bound less than in r²SCAN with its self-interaction taken out. If it is counted, then by HSE06's own states, at +1, 0 and −1, the metastable (0/−1) lies 0.01 eV above the valence-band top. The energy of so spread a hole depends on the cell. At its one k-point, the perfect crystal's highest filled level lies 0.19 eV below the valence-band top, and the hole gains up to 0.10 eV by exchange with itself.", "No starting structure put a second hole into the first one's distortion, so a state with two may lie lower than any here, which would deepen its level or add one.", "HSE06 often makes so wide a gap too narrow, by a few tenths of an eV or, in the widest, by over 2 eV, so levels may lie further from one edge or both than is given, and one just inside the true gap may be missed."]}, "run_times": {"this_property": ["Our DFT code, r²SCAN single point (2 atoms, 6×6×6 k-mesh): 4 s on 4 vCPUs (AMD EPYC).", "Our DFT code, HSE06 single point (2 atoms, 6×6×6 k-mesh): 4 s on 16 vCPUs (AMD EPYC).", "Our DFT code, r²SCAN single point with band energies (2 atoms, 7×7×7 k-mesh, bands at 4 k-points): 4 s on 4 vCPUs (AMD EPYC).", "Our DFT code, r²SCAN DFPT Γ-point phonons, permittivity and Born charges with their ground state (2 atoms, 6×6×6 k-mesh, further k-points of its own for the field's response): 8 s on 4 vCPUs (AMD EPYC).", "pydefect, finite-size charge corrections, 14 runs: 2 to 3 s each on 4 vCPUs, summing to 29 s.", "Its runs, timed or not, include those on the perfect crystal, and the semilocal search for the defect's structures."]}}